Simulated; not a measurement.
{"formula": "MnTiO3", "space_group": "R-3", "property": "the optical frequencies, with the atoms that move in each", "method": {"name": "lattice dynamics at Γ, starting from the crystal as relaxed in r²SCAN0", "program": "our DFT code", "run_in": "r²SCAN0", "as_run": ["Our DFT code calculated the vibrations at Γ from displacements in r²SCAN0, for the relaxed crystal, in its magnetic order. The force constants come from a coarser k-mesh than usual, on which soft polar vibrations come out too soft."], "in_general": "The harmonic frequencies at the zone centre of the primitive cell are calculated in the ground state's own method and magnetic order, for a metal or an insulator. They leave out the longitudinal shift, anharmonicity and the rest of the zone, so they can't show that a crystal is stable. Against 15 or more crystals' measurements, r²SCAN's and HSE06's highest frequency was typically 2 or 3% off, more if soft. Our DFT code gives the force constants, or VASP the forces on displaced atoms, from which our own scripts take them. The scripts impose the crystal's symmetry and the acoustic sum rule, and find the modes."}, "notes": ["Our DFT code calculated the vibrations at Γ from displacements in r²SCAN0, for the relaxed crystal, in its magnetic order. The force constants come from a coarser k-mesh than usual, on which soft polar vibrations come out too soft."], "structure": {"cell": {"a": 5.107, "c": 14.226}, "sites": [["Mn", "6c", 0, 0, 0.1406], ["Ti", "6c", 0, 0, 0.3524], ["O", "18f", 0.0139, 0.3787, 0.9231]], "relaxed_in": "r²SCAN0", "starting_structure": "a measured one from the Crystallography Open Database"}, "values": {"lowest_optical_vibration_at_Γ_in_cm⁻¹": 169, "highest_vibration_at_Γ_without_the_longitudinal_shift_in_cm⁻¹": 722}, "notes_on_the_results": {"notes": ["Optical vibrations at Γ in cm⁻¹, each with the element that has the largest share of its kinetic energy: 169 (88% Mn), 203 (×2, 90% Mn), 215 (×2, 59% Mn), 227 (55% Mn), 247 (88% Ti), 274 (×2, 91% O), 298 (×2, 71% O), 345 (×2, 52% Ti), 369 (99% O), 388 (76% O), 425 (×2, 91% O), 489 (×2, 67% O), 490 (100% O), 509 (56% O), 528 (×2, 88% O), 618 (×2, 88% O), 719 (95% O), 722 (99% O). In a polar crystal these are the transverse frequencies.", "Each element's frequency in cm⁻¹, if one of its atoms moved in every primitive cell, all in step, with the other atoms held, as a root mean square over sites and directions: Mn 201, Ti 355 and O 464. The root mean square of all the frequencies at Γ, with the three acoustic ones as zero, is 403 cm⁻¹."]}, "run_times": {"this_calculation": ["Our DFT code, r²SCAN0 finite-difference Γ-point phonons with their ground state (10 atoms, 50 k-points, spin-polarised): 36 min on 16 vCPUs (Intel Xeon)."]}}